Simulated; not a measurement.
{"material": "amorphous SiO₂/largely crystalline HfO₂ with an oxide layer of 75% Ba and 25% Po", "family": "dipole layers between amorphous silica and largely crystalline hafnia", "design": {"dopant": "Ba", "codopant": "Po", "share": 25}, "added_cations_1e14_per_cm2": {"Ba": 5.44, "Po": 1.81}, "method": "Learned potentials made this structure. NEP89 quenched the two films, and PET-MAD relaxed them, and then, with every mass set to 25 u, melted the middle of the stack at 5000 K, held it at 3200 K for 4.5 ps, cooled it to 1400 K in 9 ps and then to 100 K, and relaxed it. r²SCAN at 500 eV (PAW, Γ point, dipole correction) then relaxed it for up to 12 steps, towards 0.12 eV/Å. Atoms tagged 0 stayed where the potentials put them, and those tagged 2 moved as one body. The undoped stacks' and crystalline oxides' values were calculated beforehand in the DFT code, with the same PAW files. A threshold shift is the vacuum step of a blank, which is the same stack with a layer of HfO₂, less this stack's.", "check_against_measurements": "This method missed its check: for six elements, differences between mean shifts were 0.32 V off, where 0.25 was allowed and predicting no change gives 0.44. That supports a large change's direction, and not its size. The other quantities are unchecked. No measured shift was compared for Ba. No measured shift was compared for Po.", "limits": "There is no silicon channel, gate metal or fixed charge, and the layer was put at the interface by hand. The potentials have no explicit long-range electrostatics. PET-MAD's energies favour large dipoles more than r²SCAN's do, so it probably exaggerates differences between layers. The slab's free faces can set its gap. The melt's height is fixed by an assumed volume for each oxide, which the added thickness mostly repeats.", "note": "This is one small glass. Its step scatters from glass to glass by 0.6 to 1.2 V, depending on the layer, so only the mean of many is a prediction. A state's shares are as the DFT code divides it among the atoms, and another division would give other shares.", "zero_of_the_shifts": "The blank only adds HfO₂ to HfO₂, which should shift nothing, yet its vacuum step lies 0.26 ± 0.05 V from that of the stack with no layer, for an unknown cause. So the zero of these shifts is unsure by about that much, and those from the blank were mostly more negative than the measured ones.", "threshold_shift_of_all_cells_V": {"mean": -1.208, "standard_error": 0.083, "cells": 128, "mean_from_the_stack_with_no_layer": -0.944}, "r2SCAN": {"vacuum_step_hafnia_less_silica_eV": 0.671, "slab_gap_eV": 2.161, "highest_filled_state_shares": {"O": 0.95, "Si": 0.0, "Hf": 0.04, "Ba": 0.0, "Po": 0.0}, "lowest_empty_state_shares": {"O": 0.59, "Si": 0.41, "Hf": 0.0, "Ba": 0.0, "Po": 0.0}, "threshold_shift_V": -2.462, "largest_force_left_eV_per_angstrom": 0.116, "dopants": {"Ba": {"effective_coordination_number": 6.23, "oxygen_bond_angstrom": 2.73, "share_of_its_oxygens_on_Si": 0.56, "share_of_its_oxygens_on_Hf": 0.47}, "Po": {"effective_coordination_number": 3.02, "oxygen_bond_angstrom": 2.01, "share_of_its_oxygens_on_Si": 0.17, "share_of_its_oxygens_on_Hf": 0.33}}, "Si_O_Si_bridges": 41, "oxygens_on_one_Si": 13, "O_O_bonds": 0}, "structure_from_the_learned_potentials": {"cell_angstrom": [10.5, 10.5, 30.0], "elements": "O O Si O Si O Si O O O O Si O Si O O Si O O O O O O Si O O O O Si O O O Si Si Si O O Si O O Si O Si O O Si Si O O Si O Si Si O Si Si O O O O O O O O O O O Si O O Si Si Hf O O Hf O Hf Hf O O O O O O Hf O Hf O O O O O Hf Hf O Hf Hf O O Hf Hf O O Hf Hf Hf O O Hf O Hf O O O O O O Hf Hf O O O Hf O Hf O O O O O O O O O O O O Hf O O O Hf Hf Ba Ba Po O O O O O Po Ba O Ba O Ba O O Ba O", "tags": "111000110001001010101111110011110111101001001100010100001011100110110101222222112212222211212222122111211211212111222212121211211121111121121121111111111111111111", "positions_angstrom": [[6.786, 4.165, 13.961], [7.081, 5.935, 11.549], [0.837, 5.879, 10.646], [10.055, 2.446, 9.112], [4.059, 4.326, 6.162], [10.076, 6.903, 7.954], [8.456, 6.759, 11.241], [7.996, 2.654, 12.132], [9.13, 8.247, 6.075], [6.52, 6.773, 7.917], [8.006, 0.011, 6.007], [4.56, 9.188, 10.915], [5.602, 4.932, 6.096], [1.937, 6.441, 5.854], [1.15, 7.322, 9.903], [5.473, 0.71, 6.745], [5.951, 7.769, 17.708], [7.048, 4.171, 8.149], [8.084, 3.809, 16.134], [9.766, 10.467, 7.86], [9.183, 0.385, 10.336], [5.425, 8.272, 9.869], [3.938, 0.167, 10.326], [3.481, 1.548, 9.563], [5.039, 5.31, 9.786], [1.828, 6.044, 11.914], [3.003, 5.303, 5.316], [2.064, 6.485, 7.479], [9.564, 2.763, 12.674], [5.577, 3.773, 11.769], [1.209, 4.579, 9.725], [9.027, 7.626, 12.528], [3.913, 1.186, 6.589], [8.965, 7.515, 14.232], [5.573, 5.325, 11.319], [5.412, 9.46, 12.224], [4.52, 6.199, 12.173], [9.46, 9.825, 6.37], [5.981, 1.696, 13.478], [7.665, 1.368, 8.202], [1.809, 9.397, 6.112], [8.036, 7.757, 10.014], [6.841, 5.403, 7.094], [6.835, 9.361, 8.121], [10.11, 1.34, 13.13], [0.706, 3.059, 10.069], [6.793, 7.977, 8.976], [0.389, 10.054, 5.586], [3.007, 0.001, 5.879], [3.08, 7.016, 12.363], [3.948, 2.685, 5.87], [4.953, 4.125, 8.703], [1.074, 7.456, 8.315], [0.328, 6.162, 5.549], [9.141, 1.09, 8.876], [9.542, 6.713, 6.427], [1.33, 0.11, 17.07], [3.537, 4.511, 7.643], [4.632, 2.72, 9.46], [1.832, 10.383, 14.19], [10.176, 7.757, 15.242], [3.166, 1.264, 8.034], [1.465, 8.93, 7.674], [5.936, 9.064, 18.731], [3.194, 8.331, 11.322], [2.218, 7.992, 5.35], [8.263, 6.084, 14.548], [6.551, 3.039, 12.835], [8.254, 5.712, 6.314], [2.041, 2.049, 10.22], [6.946, 0.243, 7.251], [8.218, 4.465, 14.719], [9.799, 8.866, 24.246], [2.795, 2.369, 22.678], [8.044, 4.773, 24.673], [8.048, 0.959, 23.158], [9.793, 2.371, 22.675], [4.546, 0.959, 23.161], [4.45, 5.089, 19.434], [8.004, 1.209, 20.996], [2.796, 7.617, 22.661], [1.047, 10.011, 24.678], [0.929, 8.995, 20.506], [8.05, 10.015, 24.679], [9.797, 5.09, 22.858], [6.298, 8.868, 24.25], [6.296, 10.344, 22.869], [1.049, 6.205, 23.141], [4.71, 7.519, 16.762], [10.227, 6.565, 18.912], [4.544, 10.014, 24.684], [2.861, 9.214, 18.92], [9.802, 7.617, 22.658], [2.798, 3.622, 24.259], [6.296, 3.626, 24.254], [8.045, 2.329, 24.63], [2.779, 2.588, 20.6], [9.795, 3.623, 24.257], [9.798, 10.344, 22.863], [8.013, 6.567, 20.97], [4.463, 10.424, 19.508], [8.859, 9.178, 16.542], [4.548, 2.327, 24.635], [5.838, 3.803, 18.73], [6.324, 7.774, 20.613], [1.047, 0.958, 23.157], [9.806, 2.673, 20.508], [1.068, 6.505, 21.059], [1.047, 7.569, 24.617], [9.758, 7.772, 20.397], [1.047, 4.767, 24.675], [1.119, 5.139, 19.489], [9.802, 1.157, 19.106], [7.71, 0.118, 17.194], [6.297, 5.09, 22.853], [8.05, 7.575, 24.612], [6.292, 2.37, 22.674], [2.799, 5.087, 22.861], [2.746, 7.857, 20.508], [8.048, 6.208, 23.139], [2.794, 3.965, 19.03], [4.548, 4.772, 24.675], [3.379, 2.039, 15.17], [2.797, 8.866, 24.249], [1.105, 1.213, 20.942], [8.067, 0.091, 19.213], [1.043, 2.324, 24.631], [4.565, 6.443, 21.019], [2.996, 7.478, 13.858], [10.267, 3.813, 18.871], [6.299, 7.62, 22.66], [4.541, 8.974, 20.887], [1.084, 3.775, 21.008], [7.995, 8.998, 20.449], [2.881, 1.214, 19.078], [9.482, 3.888, 13.842], [4.55, 7.574, 24.612], [6.182, 1.129, 19.101], [6.315, 2.66, 20.51], [2.797, 10.342, 22.865], [9.668, 9.182, 18.449], [4.502, 1.212, 21.068], [4.547, 6.206, 23.14], [1.105, 0.046, 19.151], [0.843, 10.083, 11.584], [7.768, 10.409, 12.517], [3.919, 0.656, 13.847], [2.795, 6.468, 19.037], [5.957, 6.593, 18.892], [9.736, 0.046, 15.373], [7.4, 7.708, 16.991], [8.035, 3.663, 20.462], [0.847, 1.206, 15.42], [2.244, 8.204, 16.314], [7.929, 8.719, 14.544], [8.162, 5.143, 18.279], [4.545, 3.75, 20.934], [5.99, 2.066, 16.529], [9.728, 5.83, 10.887], [4.806, 10.059, 15.205], [5.602, 7.598, 14.43], [0.094, 3.278, 11.541]]}, "structure_after_r2SCAN": {"cell_angstrom": [10.5, 10.5, 30.0], "elements": "O O Si O Si O Si O O O O Si O Si O O Si O O O O O O Si O O O O Si O O O Si Si Si O O Si O O Si O Si O O Si Si O O Si O Si Si O Si Si O O O O O O O O O O O Si O O Si Si Hf O O Hf O Hf Hf O O O O O O Hf O Hf O O O O O Hf Hf O Hf Hf O O Hf Hf O O Hf Hf Hf O O Hf O Hf O O O O O O Hf Hf O O O Hf O Hf O O O O O O O O O O O O Hf O O O Hf Hf Ba Ba Po O O O O O Po Ba O Ba O Ba O O Ba O", "tags": "111000110001001010101111110011110111101001001100010100001011100110110101222222112212222211212222122111211211212111222212121211211121111121121121111111111111111111", "positions_angstrom": [[6.787, 4.177, 14.016], [7.044, 6.0, 11.576], [0.8, 5.902, 10.66], [10.055, 2.446, 9.112], [4.059, 4.326, 6.162], [10.076, 6.903, 7.954], [8.425, 6.816, 11.282], [7.964, 2.722, 12.142], [9.13, 8.247, 6.075], [6.52, 6.773, 7.917], [8.006, 0.011, 6.007], [4.555, 9.198, 10.905], [5.602, 4.932, 6.096], [1.937, 6.441, 5.854], [1.115, 7.338, 9.899], [5.473, 0.71, 6.745], [5.714, 7.904, 17.759], [7.048, 4.171, 8.149], [8.1, 3.901, 16.196], [9.766, 10.467, 7.86], [9.175, 0.391, 10.333], [5.412, 8.277, 9.846], [3.937, 0.184, 10.316], [3.471, 1.56, 9.568], [5.035, 5.329, 9.799], [1.809, 6.065, 11.907], [3.003, 5.303, 5.316], [2.064, 6.485, 7.479], [9.532, 2.82, 12.673], [5.545, 3.837, 11.814], [1.153, 4.613, 9.715], [8.962, 7.714, 12.557], [3.913, 1.186, 6.589], [8.891, 7.599, 14.277], [5.543, 5.379, 11.349], [5.4, 9.457, 12.211], [4.477, 6.25, 12.185], [9.46, 9.825, 6.37], [5.92, 1.73, 13.452], [7.665, 1.368, 8.202], [1.809, 9.397, 6.112], [8.037, 7.764, 10.004], [6.841, 5.403, 7.094], [6.835, 9.361, 8.121], [10.086, 1.397, 13.109], [0.688, 3.082, 10.075], [6.793, 7.977, 8.976], [0.389, 10.054, 5.586], [3.007, 0.001, 5.879], [3.038, 7.072, 12.352], [3.948, 2.685, 5.87], [4.952, 4.141, 8.724], [1.074, 7.456, 8.315], [0.328, 6.162, 5.549], [9.141, 1.09, 8.876], [9.542, 6.713, 6.427], [1.03, 0.174, 17.106], [3.537, 4.511, 7.643], [4.631, 2.728, 9.454], [1.729, 10.516, 14.296], [10.095, 7.918, 15.263], [3.166, 1.264, 8.034], [1.465, 8.93, 7.674], [5.634, 9.224, 18.726], [3.173, 8.352, 11.272], [2.218, 7.992, 5.35], [8.255, 6.134, 14.562], [6.52, 3.083, 12.866], [8.254, 5.712, 6.314], [2.04, 2.093, 10.213], [6.946, 0.243, 7.251], [8.219, 4.516, 14.764], [9.522, 9.064, 24.3], [2.518, 2.566, 22.731], [7.767, 4.97, 24.726], [7.771, 1.156, 23.211], [9.516, 2.568, 22.728], [4.269, 1.156, 23.214], [4.183, 5.257, 19.478], [7.731, 1.384, 21.034], [2.518, 7.814, 22.715], [0.77, 10.208, 24.732], [0.653, 9.172, 20.563], [7.773, 10.212, 24.732], [9.52, 5.287, 22.912], [6.021, 9.065, 24.304], [6.019, 10.541, 22.922], [0.772, 6.402, 23.194], [4.515, 7.561, 16.78], [9.947, 6.734, 18.974], [4.267, 10.212, 24.737], [2.593, 9.379, 18.975], [9.525, 7.814, 22.712], [2.52, 3.82, 24.313], [6.019, 3.823, 24.308], [7.768, 2.526, 24.684], [2.508, 2.767, 20.652], [9.518, 3.82, 24.31], [9.521, 10.541, 22.916], [7.741, 6.752, 21.017], [4.195, 10.604, 19.55], [8.626, 9.318, 16.615], [4.271, 2.524, 24.688], [5.566, 3.97, 18.753], [6.05, 7.949, 20.678], [0.77, 1.155, 23.21], [9.542, 2.842, 20.562], [0.802, 6.692, 21.104], [0.77, 7.766, 24.67], [9.482, 7.933, 20.47], [0.77, 4.964, 24.728], [0.848, 5.308, 19.551], [9.54, 1.32, 19.146], [7.479, 0.246, 17.218], [6.02, 5.288, 22.906], [7.773, 7.772, 24.666], [6.015, 2.567, 22.728], [2.522, 5.284, 22.914], [2.486, 8.026, 20.564], [7.771, 6.405, 23.192], [2.524, 4.136, 19.079], [4.271, 4.969, 24.728], [3.455, 2.197, 15.239], [2.52, 9.063, 24.302], [0.828, 1.397, 20.987], [7.809, 0.264, 19.268], [0.766, 2.521, 24.685], [4.28, 6.638, 21.051], [2.898, 7.593, 13.82], [10.01, 3.972, 18.924], [6.022, 7.817, 22.714], [4.283, 9.172, 20.932], [0.814, 3.959, 21.068], [7.708, 9.176, 20.48], [2.595, 1.379, 19.125], [9.468, 3.916, 13.869], [4.274, 7.771, 24.666], [5.934, 1.29, 19.136], [6.043, 2.83, 20.563], [2.52, 10.539, 22.919], [9.392, 9.333, 18.498], [4.238, 1.406, 21.098], [4.27, 6.403, 23.193], [0.838, 0.203, 19.235], [0.809, 10.078, 11.724], [7.716, 10.468, 12.601], [3.822, 0.772, 13.958], [2.522, 6.649, 19.068], [5.724, 6.754, 18.954], [9.43, 0.227, 15.338], [7.168, 7.861, 17.033], [7.762, 3.829, 20.499], [0.593, 1.257, 15.482], [2.075, 8.255, 16.43], [7.8, 8.751, 14.571], [7.916, 5.297, 18.347], [4.28, 3.944, 20.976], [5.872, 2.268, 16.608], [9.699, 5.881, 10.945], [4.681, 10.098, 15.244], [5.483, 7.652, 14.494], [0.065, 3.329, 11.536]]}, "run_times": ["melt and quench of 2 cells with the learned potential PET-MAD, 64 runs (162 atoms): 1,970 to 12,846 s each on 4 vCPUs (AMD EPYC, Intel Xeon).", "r²SCAN relaxation, 128 runs (162 atoms): 371 to 2,532 s each on 16 vCPUs (AMD EPYC, Intel Xeon).", "HSE06 single point, 4 runs (162 atoms): 584 to 1,464 s each on 16 vCPUs (AMD EPYC, Intel Xeon)."]}